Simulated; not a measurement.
{"formula": "Ti2Co4Al3", "space_group": "P-3m1", "property": "optical response and colour of a metal", "method": {"name": "r²SCAN", "program": "dft", "known_error": "In our tests on 21 metals, its reflectance near 633 nm missed the measured one by 4 percentage points in the median, but by 19 to 28 in copper, TiN and AuAl₂, and in an earlier test by 38 in VN."}, "notes": ["The spectrum is that of independent particles, without local fields or spin–orbit coupling. The free electrons' damping isn't calculated, but taken as 0.1 eV. The transitions between bands are smeared by 0.1 eV, and their lifetimes, which would smooth peaks and dips, are left out.", "A reflectance is a flat surface's at normal incidence, and the colour is that of its mirror reflection in daylight. They and ε are means over polarisations. The film is free-standing and has that mean ε, and the sunlight is AM1.5G. The sphere is far smaller than the wavelength, and a value for a range is a mean over photon energy. The dip is the lowest clear local minimum from 390 to 750 nm, and its place is only rough.", "These are the figures of the magnetic order that is given, and can change much with that order. The plasma energy and colour can be far off if the moments are false.", "The lowest plasmon is taken as the first energy at which ε₁ rises through zero with an ε₂ under 2, or under 5 if that zero is sharp. The strongest peak of energy loss can lie far higher. Over 8 eV ε₁ often grazes zero, so the plasmon can be many eV wide, and another zero could have counted. Its energy hasn't been tested against measurement.", "The remaining notes are on the crystal's structure and ground state.", "r²SCAN puts the magnetic metals Cr, Fe and Co too low in energy beside many of their compounds, so one that has been made can seem unstable, most of all where that element is among its competing phases.", "r²SCAN can give a metal moments that are too large, or that the real one lacks, and can choose the wrong order."], "values": {"unscreened_plasma_energy_of_free_electrons_eV": 2.8, "least_unscreened_plasma_energy_over_polarisations_eV": 2.63, "polarisation_of_plasmon_and_onset": "none, as they are those of the mean ε", "lowest_plasmon_eV": 17.19, "interband_onset_eV": null, "reflectance_percent": {"450 nm": 56, "550 nm": 54, "633 nm": 48, "650 nm": 47}, "permittivity_at_633_nm": {"ε1": 19, "ε2": 18}, "dip_in_reflectance": {"wavelength_nm": 740, "reflectance_percent": 45}, "interband_ε2": {"0.5 eV": 31, "0.75 eV": 23, "1 eV": 21, "1.25 eV": 20, "1.5 eV": 17, "2 eV": 19, "3 eV": 22, "5 eV": 8.5}, "colour_CIELAB": {"L*": 78, "a*": -3, "b*": -2, "C*": 4}, "sunlight_absorbed_by_an_opaque_piece_percent": 49, "daylight_through_a_10_nm_film_percent": 16, "width_of_hyperbolic_range_eV": 0.0, "absorption_of_a_small_sphere_in_water_um2_per_um3": {"400 to 700 nm": 8.2, "700 to 1350 nm": 4.4}, "mean_interband_ε2_from_800_to_2500_nm": 21}, "structure": {"cell": {"a": 4.156, "c": 7.695}, "sites": [["Ti", "2d", "1/3", "2/3", 0.2111], ["Co", "2c", 0, 0, 0.3449], ["Co", "2d", "1/3", "2/3", 0.8918], ["Al", "1a", 0, 0, 0], ["Al", "2d", "1/3", "2/3", 0.5761]], "relaxed_in": "r²SCAN", "starting_structure": "a calculated one from the Alexandria database"}, "ground_state": {"method": "r²SCAN", "program": "dft", "energy_above_hull_meV_per_atom": 76, "magnetic_order": "ferromagnetic"}, "notes_on_the_results": {"notes": ["The free electrons' plasma energy is 2.80 eV (2.9 across c and 2.6 along c). The mean ε₁ first rises through zero at 0.59 eV, but with an ε₂ of 29 that is too damped to count as a plasmon. The lowest zero that is sharp, or has little loss, is the plasmon at 17.19 eV.", "Up to 8 eV, the mean ε₂ of the transitions between bands has a local peak of 27 at 2.5 eV. It is already over 1 at 0.3 eV, the lowest energy that is looked at, so no onset is given. A clear window, in which it stays under 1 just above the plasmon, is looked for only where the plasmon lies under 5 eV.", "At 633 nm, depending on the polarisation, it reflects 46% across c and 52% along c, a contrast of 6 points.", "Between 0.5 and 5 eV, a small sphere of it in water absorbs with its most prominent peak at 1.56 eV, where its cross-section for each volume is 5.2 μm² per μm³ and ε is 11 + 16i for the polarisation that absorbs most. By 5 eV that cross-section has risen further, to 62. The sphere's plasmon needs ε₁ near −3.5 and a small ε₂.", "From 3.04 eV to 3.17 eV, ε₁ is negative for one polarisation and positive for another, and that is the widest of several such stretches. But to count as hyperbolic it has to be larger in size than ε₂ in both, and no such range is 0.05 eV wide. Within that stretch it comes nearest at 3.08 eV, where ε is 0.46 + 22i across c and −0.48 + 21i along c."]}, "run_times": {"this_property": ["r²SCAN single point with independent-particle optics (9 atoms, 1,176 k-points, 121 bands, k·p interpolation between the k-points, spin-polarised): 65 s on 16 vCPUs (Intel Xeon)."]}}